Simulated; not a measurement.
{"material": "amorphous In₄₅Zn₃₂Ge₂₃ oxide", "nominal_atomic_percent": {"Ge": 9.37, "In": 18.33, "O": 59.27, "Zn": 13.03}, "how_its_cells_were_made": "The learned potential PET-MAD-S 1.6 cooled 6 melts of about 98 atoms (starting temperature 3500 to 4200 K) at 78 to 240 K/ps, with its pressure corrected to DFT's, to 45% of their starting temperature, and then to 300 K in a few ps. VASP, in r²SCAN+rVV10 without spin, then relaxed each glass's atoms and volume at 0 K. Springs kept the hot anions from pairing. So fast a quench leaves more disorder than a real glass has, and the composition may really crystallise or unmix.", "cell": "Number 5 of 6. One cell's values scatter about the glass's.", "atoms_in_the_cell": {"Ge": 9, "In": 18, "O": 57, "Zn": 12}, "structure": {"method": "A learned potential's quench, last relaxed in r²SCAN+rVV10 by our DFT code.", "cubic_cell_side_angstrom": 10.735, "positions_angstrom": {"Ge": [[8.54, 1.66, 9.48], [0.34, 7.81, 10.4], [2.23, 7.0, 6.26], [5.14, 8.32, 8.88], [0.43, 6.76, 2.91], [8.87, 4.02, 3.14], [4.05, 9.55, 2.1], [8.58, 8.26, 1.89], [3.28, 7.22, 3.34]], "In": [[2.02, 9.78, 8.72], [6.58, 6.15, 3.42], [0.43, 4.31, 1.01], [8.65, 9.06, 8.91], [5.56, 2.58, 4.13], [5.72, 0.26, 10.16], [6.74, 2.99, 1.2], [8.0, 3.49, 6.52], [5.68, 3.58, 9.06], [2.12, 5.04, 9.09], [2.2, 3.68, 3.75], [7.97, 9.25, 4.98], [0.92, 10.25, 3.47], [10.6, 8.69, 6.47], [8.49, 0.77, 2.38], [3.16, 1.84, 1.27], [7.18, 6.56, 7.03], [9.18, 5.32, 9.18]], "O": [[6.55, 1.49, 2.68], [7.47, 6.42, 9.15], [9.66, 2.24, 6.75], [2.05, 5.85, 3.14], [2.05, 8.64, 6.85], [6.7, 2.16, 5.75], [6.07, 4.65, 7.16], [10.25, 1.59, 9.74], [10.61, 9.93, 8.16], [1.42, 2.81, 1.98], [9.25, 2.35, 3.6], [0.54, 6.79, 5.73], [4.05, 3.21, 2.68], [8.52, 8.32, 6.89], [7.88, 3.26, 9.03], [5.85, 4.61, 0.21], [4.99, 2.11, 0.19], [3.79, 3.08, 5.33], [7.83, 9.54, 2.84], [6.61, 9.14, 9.45], [3.62, 3.66, 8.54], [5.34, 1.49, 8.42], [8.84, 3.83, 1.32], [7.7, 1.21, 0.26], [10.48, 5.01, 2.96], [2.02, 0.94, 7.58], [4.33, 8.78, 3.69], [4.79, 7.02, 9.98], [2.86, 0.06, 2.38], [2.63, 4.97, 0.4], [5.36, 9.87, 1.11], [8.62, 4.79, 4.74], [3.16, 8.05, 1.66], [0.35, 6.68, 1.07], [9.6, 7.59, 3.18], [10.02, 7.35, 9.07], [2.69, 5.63, 7.2], [3.56, 6.93, 5.12], [9.99, 9.94, 4.93], [7.99, 0.4, 8.39], [8.98, 5.26, 7.14], [4.63, 6.12, 2.76], [9.26, 8.7, 0.35], [6.24, 10.08, 5.69], [2.31, 1.03, 10.3], [6.87, 4.14, 3.07], [6.8, 7.35, 5.02], [1.11, 9.37, 10.59], [4.07, 9.69, 9.05], [0.98, 3.73, 5.39], [5.31, 7.67, 7.28], [1.46, 8.17, 3.55], [7.38, 6.98, 1.67], [0.2, 4.44, 9.69], [1.82, 7.15, 9.51], [1.44, 1.19, 4.52], [10.4, 0.13, 1.95]], "Zn": [[10.38, 5.06, 5.72], [6.48, 6.47, 0.04], [3.12, 6.94, 0.18], [3.34, 1.75, 8.82], [2.5, 1.8, 5.98], [0.53, 0.49, 0.3], [10.53, 2.08, 5.06], [0.04, 1.16, 7.83], [5.1, 8.52, 5.5], [6.43, 0.69, 7.0], [4.25, 4.73, 1.42], [4.16, 4.41, 6.69]]}}, "density": {"method": "The volume that VASP's r²SCAN+rVV10 gave after the learned potential's quench.", "known_error": "It was 4% from the measured density (root mean square) in 45 oxide glasses and dense films.", "g_per_cm3": 5.93}, "thermal_conductivity": {"method": "Calculated by the harmonic theory of Allen and Feldman, in r²SCAN+rVV10 without spin, by our plane-wave PAW DFT code. That relaxed the cell's atoms again at its volume, to 0.003 eV/Å, and found its force constants by perturbation theory, at 500 eV and Γ. They were interpolated to 4×4×4 wavevectors, with the long-ranged forces of the Born charges. A mode's diffusivity sums its couplings to the others by the heat flux, and we gave that sum's delta function a Gaussian's standard deviation of 1.1 meV, which is four spacings of the lower half of the modes. The modes have Bose–Einstein statistics, and the structure is frozen at every temperature. Anharmonicity, the long free paths of sound waves, any electrons' heat and a film's interfaces are left out.", "known_error": "It usually reads low, and it failed its check on films. For about 55 bulk oxide glasses at room temperature, it gave a median 0.8 of the measured value, and 0.65 to 1.1 for eight in ten. About a quarter of those were measured as diffusivities, which we multiplied by our own heat capacities. For 19 oxide and nitride films the median was 0.8 too, but that range was 0.5 to 1.6, and it predicted the changes between one laboratory's films no better than assuming none. In–Zn and In–Ga–Zn oxides read 0.45 to 0.75, and no oxide of Hf or Zr could be checked. Other temperatures are nearly unchecked, and the cold values can be much lower still, as Si₃N₄'s was at 100 K.", "at_300_k_w_per_m_k": 0.713, "along_x_y_and_z_at_300_k_w_per_m_k": [0.744, 0.68, 0.717], "by_temperature_w_per_m_k": {"100 K": 0.427, "150 K": 0.545, "200 K": 0.623, "250 K": 0.677, "300 K": 0.713, "400 K": 0.758, "500 K": 0.783, "600 K": 0.797}}, "dielectric_response": {"method": "Perturbation theory in r²SCAN+rVV10 by our DFT code, on a shifted 2×2×2 mesh, with the ions' part from the harmonic modes at Γ. One soft mode can dominate that part in a cell.", "known_error": "These weren't themselves checked against measurements. In 356 oxide cells both constants were a median 2% above those of a method in VASP, whose static constant erred by about 25% against measured oxides. That one was 1.6 to 1.8 times too high for five of nine films with much La or Zr, and only 0.4 to 0.6 of the four highest measured constants, those of Nb₂O₅, SrTa₂O₆, LaLuO₃ and a bismuth borate.", "electronic_dielectric_constant": 4.08, "static_dielectric_constant": 14.2, "mean_born_charges_e": {"Ge": 3.47, "In": 3.23, "O": -2.02, "Zn": 2.13}}, "notes_on_the_results": {"remarks": ["1 of the 6 melts showed Bragg peaks at first, and ended amorphous only when cooled again, faster."]}, "run_times": ["r²SCAN+rVV10 relaxation, perturbation theory with a field and Allen–Feldman sums in our DFT code (96 atoms): 587 s on 16 vCPUs (AMD EPYC)."]}